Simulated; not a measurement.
{"formula": "GeAsS", "space_group": "Pnna", "property": "point defect", "of": {"defect": "P on S's site"}, "method": {"name": "r²SCAN+rVV10 supercell at one k-point, searched from several starting structures in PBEsol, corrected for its size, and set against HSE06's band edges", "program": "VASP 6.6.1, with our DFT code for the band edges and the permittivity, and pydefect 0.10.1 for the correction", "known_error": "Twenty-four acceptors' levels were 0.26 eV from measured ones on average, and mostly too deep; formation energies were 0.5 eV off for Schottky and Frenkel pairs, nearly all in halides, and a like calculation of neutral oxygen vacancies was 0.8 eV off."}, "notes": ["Charges from +1 to −1 were calculated, in a supercell of 48 atoms whose images lie 10.0 Å apart. There, at one mean-value k-point, away from Γ, VASP relaxed seven defect structures with PBEsol, and then, with r²SCAN+rVV10, the best at each charge that the defect held. A relaxation stops, often at its first step in the second functional, once it is predicted to gain under 4 meV more in the first or 8 meV in the second, and that gain is counted. One that runs out of steps may have up to 50 meV left. The size correction (after Kumagai and Oba) uses a static permittivity of 6.8 to 12.2 by axis.", "The remaining notes are on the crystal's structure and ground state.", "The gap in r²SCAN+rVV10 is typically 20 to 30% too narrow, by our tests."], "caution": "Some of these results are doubtful; see the notes after them.", "values": {"host_band_gap_eV": 2.59, "stable_charges": [1, 0, -1], "transition_levels": [{"charges": "+1/0", "above_valence_band_eV": 0.68, "below_conduction_band_eV": 1.91}, {"charges": "0/-1", "above_valence_band_eV": 1.15, "below_conduction_band_eV": 1.44}], "formation_energy_with_fermi_level_at_valence_band_top_eV": {"+1": 0.45, "0": 1.13, "-1": 2.28}, "formation_energy_with_fermi_level_in_mid_gap_eV": 0.99, "growth_for_these_energies": {"favours_the_defect": "most", "chemical_potentials_from_elements_at_0_K_eV": {"P": 0.0, "S": -0.65}, "in_equilibrium_with": ["elemental P", "solid GeAs from the Materials Project"]}, "unpaired_electrons": {"+1": 0, "0": 1, "-1": 0}, "capture_of_a_carrier": {"charge_before": 0, "captures": "electron", "zero_phonon_line_eV": 1.44, "relaxation_energy_eV": 0.2, "mean_phonon_energy_meV": 29, "huang_rhys_factor": 7.0, "classical_barrier_to_nonradiative_capture_eV": 1.87, "emission_peak_if_radiative_eV": 1.23, "emission_width_at_300_K_eV": 0.25}}, "structure": {"cell": {"a": 4.981, "b": 10.004, "c": 11.635}, "sites": [["Ge", "4c", 0.25, 0, 0.2373], ["Ge", "4d", 0.6909, 0.25, 0.25], ["As", "8e", 0.0814, 0.5897, 0.8751], ["S", "8e", 0.0743, 0.651, 0.3811]], "relaxed_in": "r²SCAN+rVV10", "starting_structure": "a guess, made by putting other elements into another crystal's structure, and relaxing or resizing it with learned potentials"}, "ground_state": {"method": "r²SCAN+rVV10", "program": "our DFT code", "energy_above_hull_meV_per_atom": 0, "magnetic_order": "none"}, "notes_on_the_results": {"notes": ["Aligned by the mean electrostatic potential, HSE06's valence-band top lies 0.24 eV below r²SCAN+rVV10's, and its conduction-band bottom 0.24 eV above r²SCAN+rVV10's, whose gap is 2.11 eV with the supercell's settings. Unless it is said below, a deep level stays put while those edges move, so its depth changes by that edge's shift.", "At a charge of −1, it has 2 Ge at 2.27 Å, where S had 2 Ge at 2.24 Å, and lies 0.3 Å off the site. At a charge of 0, with one unpaired electron and 49% of the atoms' spin on one P, it has 2 Ge at 2.32 Å, where S had 2 Ge at 2.24 Å, and lies 0.4 Å off the site. At a charge of +1, it has 1 S at 2.21 Å and 2 Ge at 2.32 Å, where S had 2 Ge at 2.24 Å, and lies 0.7 Å off the site, and one S atom has moved 0.9 Å towards the defect's site.", "At a charge of 0 the defect can capture an electron from the conduction-band bottom, which frees 1.44 eV. The atoms then move, by 3.4 amu^½ Å in mass-weighted distance, and give 0.20 eV to phonons, so the emission peaks at 1.23 eV. Of that relaxation, 0.04 eV is the correction for the cell's size, mostly for the ions' polarisation beyond it. The motion and its forces are only those within the cell. By the forces that set off that motion, the phonons' mean energy is 29 meV, and so the Huang–Rhys factor is 7.0. That makes the band 0.18 eV wide at half its height in the cold, and 0.25 eV at 300 K. The two states' parabolas cross 1.9 eV up, which is the classical barrier to capture without light. Any error in HSE06's gap passes into these energies. Stiff modes rule the phonons' mean energy, so the Huang–Rhys factor is a lower bound. In our tests in GaN, this method's emission peaks were 0.15 to 0.9 eV too low.", "With the Fermi level less than 0.31 eV below the conduction-band bottom its energy is below zero, so it would form until it had pushed the Fermi level back.", "Only the nearest neighbours are listed, so longer bonds may be left out. HSE06 often makes so wide a gap too narrow, by a few tenths of an eV or, in the widest, by over 2 eV, so levels may lie further from one edge or both than is given, and one just inside the true gap may be missed. The edges' error also passes into the formation energies of charged states, and of those with a shallow or localised carrier."]}, "run_times": {"this_property": ["Our DFT code, r²SCAN single point (24 atoms, 16 k-points): 14 s on 4 vCPUs (AMD EPYC).", "Our DFT code, r²SCAN single point (24 atoms, 72 k-points): 11 s on 16 vCPUs (AMD EPYC).", "Our DFT code, r²SCAN single point with band energies, 3 runs (24 atoms, 16 k-points): from 9 s (bands at 20 k-points) to 19 s (bands at 53 k-points) on 16 vCPUs (AMD EPYC), summing to 42 s.", "Our DFT code, r²SCAN single point with band energies, 2 runs (24 atoms): 21 s (16 k-points, bands at 10 k-points) and 26 s (32 k-points, bands at 4 k-points) on 4 vCPUs (AMD EPYC).", "Our DFT code, HSE06 single point with band energies (24 atoms, 20 k-points, bands at 5 k-points): 3.6 min on 32 vCPUs (AMD EPYC).", "Our DFT code, r²SCAN DFPT Γ-point phonons, permittivity and Born charges with their ground state (24 atoms, 36 k-points, further k-points of its own for the field's response): 3.0 min on 16 vCPUs (AMD EPYC).", "pydefect, finite-size charge corrections, 8 runs: 2 to 3 s each on 4 vCPUs, summing to 18 s.", "Its runs, timed or not, include those on the perfect crystal, and any on an element, but not those behind its hull of competing phases."]}}